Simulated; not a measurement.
{"series": "Core levels of the products of the adsorption of compounds of Mo on bare Si₀.₅Ge₀.₅(100), with buckled dimers (p(2×2))", "what_changes": "the ligands", "about": "These values are gathered from the members' own records, and the series may have further members that aren't given here. A pair of members is compared in the methods that have both. The methods disagree on it if two put it in opposite orders, each by more than any stated margin, and it's otherwise too close to tell if one is within that margin. Signs are counted likewise. A percentage is null where the mean size is within the margin. Agreement between methods doesn't show that they're right.", "quantities": [{"quantity": "Mo 3d5/2 binding energy from the clean face's vacuum level, in eV", "methods_and_checks": ["Plane-wave PAW DFT in VASP 6.6.1, as the difference of total energies with and without a core hole, corrected on a surface for the hole's periodic images. Each functional takes the same structure, which r²SCAN+rVV10 in our DFT code relaxed, mostly from a learned potential's proposal. Each element's binding energies are tied to one measured line, so the functionals' agreement on their size shows little, and it's their changes between members that test them. The runs have a frozen core, and on our test molecules r²SCAN's 2p shifts of Al, Si, P and S were on average 6 to 7% larger than all-electron PySCF's, by up to 0.6 eV, and some metals' were off by as large a share or more. A small shift whose initial- and final-state parts nearly cancel can be off by a larger one. A member with unlike atoms of an element gives the sort that its note names. Unless the quantity names an element, that atom can be of another element from one member to the next, as the one that binds comes first. Outside metals each face has its own zero, its vacuum level, so a change of binding energy between faces includes that of their potentials, and spectra wouldn't show it as it stands. Members can differ in their site and coverage, and their own records have the known errors."], "members": [{"member": "MoO2Cl2", "note": "3d5/2 of Mo in ClMoO2, bonded to 2 O and Cl, and to Ge of the surface; its own record has a doubt; its sort is unchecked against measurements. Its energy was slow to settle, probably as electrons drifted into a level that the hole pulls down, so every functional's value may include some or all of that transfer.", "r²SCAN": 235.13, "HSE06": 235.61, "PBEsol": 234.75}, {"member": "Mo(CO)6", "note": "", "r²SCAN": 233.23, "HSE06": 233.31, "PBEsol": 233.06}], "agreement": {"margin": 0.1, "all methods": {"on_each_member's_sign": {"agree": 2, "disagree": 0}, "on_each_pair's_order": {"agree": 1, "disagree": 0}}, "HSE06 against r²SCAN": {"on_each_member's_sign": {"agree": 2, "disagree": 0}, "on_each_pair's_order": {"agree": 1, "disagree": 0}, "mean_difference": 0.28, "mean_absolute_difference_as_percent_of_the_mean_size": 0.1, "mean_absolute_difference_in_changes_between_members_as_percent_of_their_mean_size": 21.1}, "PBEsol against r²SCAN": {"on_each_member's_sign": {"agree": 2, "disagree": 0}, "on_each_pair's_order": {"agree": 1, "disagree": 0}, "mean_difference": -0.275, "mean_absolute_difference_as_percent_of_the_mean_size": 0.1, "mean_absolute_difference_in_changes_between_members_as_percent_of_their_mean_size": 11.1}}}, {"quantity": "shift of the named atom's line from the free molecule's, in eV", "methods_and_checks": ["Plane-wave PAW DFT in VASP 6.6.1, as the difference of total energies with and without a core hole, corrected on a surface for the hole's periodic images. Each functional takes the same structure, which r²SCAN+rVV10 in our DFT code relaxed, mostly from a learned potential's proposal. Each element's binding energies are tied to one measured line, so the functionals' agreement on their size shows little, and it's their changes between members that test them. The runs have a frozen core, and on our test molecules r²SCAN's 2p shifts of Al, Si, P and S were on average 6 to 7% larger than all-electron PySCF's, by up to 0.6 eV, and some metals' were off by as large a share or more. A small shift whose initial- and final-state parts nearly cancel can be off by a larger one. A member with unlike atoms of an element gives the sort that its note names. Unless the quantity names an element, that atom can be of another element from one member to the next, as the one that binds comes first. Outside metals each face has its own zero, its vacuum level, so a change of binding energy between faces includes that of their potentials, and spectra wouldn't show it as it stands. Members can differ in their site and coverage, and their own records have the known errors."], "members": [{"member": "MoO2Cl2", "note": "3d5/2 of Mo in ClMoO2, bonded to 2 O and Cl, and to Ge of the surface; counted from free MoO2Cl2's Mo bonded to 2 O and 2 Cl; its own record has a doubt; its sort is unchecked against measurements. Its energy was slow to settle, probably as electrons drifted into a level that the hole pulls down, so every functional's value may include some or all of that transfer.", "r²SCAN": -4.48, "HSE06": -4.66, "PBEsol": -4.4}, {"member": "Mo(CO)6", "note": "", "r²SCAN": -1.61, "HSE06": -1.53, "PBEsol": -1.73}], "agreement": {"margin": 0.1, "all methods": {"on_each_member's_sign": {"agree": 2, "disagree": 0}, "on_each_pair's_order": {"agree": 1, "disagree": 0}}, "HSE06 against r²SCAN": {"on_each_member's_sign": {"agree": 2, "disagree": 0}, "on_each_pair's_order": {"agree": 1, "disagree": 0}, "mean_difference": -0.05, "mean_absolute_difference_as_percent_of_the_mean_size": 4.3, "mean_absolute_difference_in_changes_between_members_as_percent_of_their_mean_size": 9.1}, "PBEsol against r²SCAN": {"on_each_member's_sign": {"agree": 2, "disagree": 0}, "on_each_pair's_order": {"agree": 1, "disagree": 0}, "mean_difference": -0.02, "mean_absolute_difference_as_percent_of_the_mean_size": 3.3, "mean_absolute_difference_in_changes_between_members_as_percent_of_their_mean_size": 7.0}}}, {"quantity": "O 1s binding energy from the clean face's vacuum level, in eV", "methods_and_checks": ["Plane-wave PAW DFT in VASP 6.6.1, as the difference of total energies with and without a core hole, corrected on a surface for the hole's periodic images. Each functional takes the same structure, which r²SCAN+rVV10 in our DFT code relaxed, mostly from a learned potential's proposal. Each element's binding energies are tied to one measured line, so the functionals' agreement on their size shows little, and it's their changes between members that test them. The runs have a frozen core, and on our test molecules r²SCAN's 2p shifts of Al, Si, P and S were on average 6 to 7% larger than all-electron PySCF's, by up to 0.6 eV, and some metals' were off by as large a share or more. A small shift whose initial- and final-state parts nearly cancel can be off by a larger one. A member with unlike atoms of an element gives the sort that its note names. Unless the quantity names an element, that atom can be of another element from one member to the next, as the one that binds comes first. Outside metals each face has its own zero, its vacuum level, so a change of binding energy between faces includes that of their potentials, and spectra wouldn't show it as it stands. Members can differ in their site and coverage, and their own records have the known errors."], "members": [{"member": "MoO2Cl2", "note": "1s of O in ClMoO2, bonded to Mo, and to Si of the surface; its own record has a doubt; its sort is unchecked against measurements. Its energy was slow to settle, probably as electrons drifted into a level that the hole pulls down, so every functional's value may include some or all of that transfer.", "r²SCAN": 535.98, "HSE06": 535.88, "PBEsol": 535.98}, {"member": "Mo(CO)6", "note": "1s of O in CO, bonded to C; its own record has a doubt; its sort is unchecked against measurements. Its energy was slow to settle, probably as electrons drifted into a level that the hole pulls down, so every functional's value may include some or all of that transfer.", "r²SCAN": 538.31, "HSE06": 538.46, "PBEsol": 538.1}], "agreement": {"margin": 0.1, "all methods": {"on_each_member's_sign": {"agree": 2, "disagree": 0}, "on_each_pair's_order": {"agree": 1, "disagree": 0}}, "HSE06 against r²SCAN": {"on_each_member's_sign": {"agree": 2, "disagree": 0}, "on_each_pair's_order": {"agree": 1, "disagree": 0}, "mean_difference": 0.025, "mean_absolute_difference_as_percent_of_the_mean_size": 0.0, "mean_absolute_difference_in_changes_between_members_as_percent_of_their_mean_size": 10.7}, "PBEsol against r²SCAN": {"on_each_member's_sign": {"agree": 2, "disagree": 0}, "on_each_pair's_order": {"agree": 1, "disagree": 0}, "mean_difference": -0.105, "mean_absolute_difference_as_percent_of_the_mean_size": 0.0, "mean_absolute_difference_in_changes_between_members_as_percent_of_their_mean_size": 9.0}}}, {"quantity": "shift from the substrate's own line, of a surface atom that the species has changed, in eV", "methods_and_checks": ["Plane-wave PAW DFT in VASP 6.6.1, as the difference of total energies with and without a core hole, corrected on a surface for the hole's periodic images. Each functional takes the same structure, which r²SCAN+rVV10 in our DFT code relaxed, mostly from a learned potential's proposal. Each element's binding energies are tied to one measured line, so the functionals' agreement on their size shows little, and it's their changes between members that test them. The runs have a frozen core, and on our test molecules r²SCAN's 2p shifts of Al, Si, P and S were on average 6 to 7% larger than all-electron PySCF's, by up to 0.6 eV, and some metals' were off by as large a share or more. A small shift whose initial- and final-state parts nearly cancel can be off by a larger one. A member with unlike atoms of an element gives the sort that its note names. Unless the quantity names an element, that atom can be of another element from one member to the next, as the one that binds comes first. Outside metals each face has its own zero, its vacuum level, so a change of binding energy between faces includes that of their potentials, and spectra wouldn't show it as it stands. Members can differ in their site and coverage, and their own records have the known errors."], "members": [{"member": "MoO2Cl2", "note": "2p3/2 of surface Si bonded to 2 Si, and to O of the species; its sort is unchecked against measurements", "r²SCAN": 1.04, "HSE06": 1.12, "PBEsol": 0.93}, {"member": "Mo(CO)6", "note": "2p3/2 of surface Si bonded to 2 Si and Ge, and to C of the species; its sort is unchecked against measurements", "r²SCAN": 0.67, "HSE06": 0.7, "PBEsol": 0.6}], "agreement": {"margin": 0.1, "all methods": {"on_each_member's_sign": {"agree": 2, "disagree": 0}, "on_each_pair's_order": {"agree": 1, "disagree": 0}}, "HSE06 against r²SCAN": {"on_each_member's_sign": {"agree": 2, "disagree": 0}, "on_each_pair's_order": {"agree": 1, "disagree": 0}, "mean_difference": 0.055, "mean_absolute_difference_as_percent_of_the_mean_size": 6.4, "mean_absolute_difference_in_changes_between_members_as_percent_of_their_mean_size": 13.5}, "PBEsol against r²SCAN": {"on_each_member's_sign": {"agree": 2, "disagree": 0}, "on_each_pair's_order": {"agree": 1, "disagree": 0}, "mean_difference": -0.09, "mean_absolute_difference_as_percent_of_the_mean_size": 10.5, "mean_absolute_difference_in_changes_between_members_as_percent_of_their_mean_size": 10.8}}}]}